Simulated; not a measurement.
{"guest": "O", "face": "IrSi(011)", "about": "O in place of Si, from the face inwards. That bears on whether it gathers at the face of a growing film of IrSi, or is buried in it. The face was cut from the crystal with a = 5.56, b = 3.29, c = 6.27 Å, with Si outermost.", "method": "Plane-wave PAW DFT in VASP 6.6.1, with its usual datasets at 450 eV. rev-vdW-DF2 made the structures, from the proposals of the learned potential PET-MAD. RPBE, BEEF-vdW and r²SCAN+rVV10 are single points on those, with all lengths scaled to each one's own lattice. The face is an ideal one, in a small cell with no other defect, and energies are electronic unless they say otherwise. The slab is Ir32Si32, 10.3 Å thick with its lowest 20 atoms held, in a cell of 0.79 nm² by 24.1 Å. Its k-mesh is 3×3 for structures and 4×4 shifted for energies, which are extrapolated from a Gaussian smearing of 0.2 eV, and have a dipole correction. The slab's runs have no spin, and each state was tested for a magnet from one start in rev-vdW-DF2. Against rev-vdW-DF2's, lengths are +0.6% in RPBE, +0.3% in BEEF-vdW, -0.5% in r²SCAN+rVV10. The guest is counted from H2O less H2, in the gas, and the atom that it replaces from solid Si, which needn't be in equilibrium with this compound.", "search": "One Si atom was replaced in each of 4 of its planes. At each site, PET-MAD relaxed 32 starts up to 1.5 Å off the site, and DFT the lowest one or two that stayed within 2.4 Å of it and left the other atoms on theirs. Any structure in which whole planes of the film had slid was set aside, even if lower, since these values are for the unfaulted film. The guest may be lower between the atoms, on top of the face, or where a neighbour has filled the site, none of which is sought here, and nor is any barrier.", "known_errors": ["Our check against measurements, mostly quoted ones, had only lone atoms in pure metals, with no halogen and only two on a lattice site. It added the interstitials' zero-point energies. For the deepest H's energy against the enthalpy of solution in the bulk, in 14 cases (H), rev-vdW-DF2 was off by a mean 0.11 eV (24% of their mean size), and by 21% in the changes between them, which met our mark. The first figure is 42% in RPBE, 52% in BEEF-vdW and 23% in r²SCAN+rVV10. For the face's state against the deepest, beside the enthalpy of segregation, in 15 cases (C, S, Si and H), rev-vdW-DF2 was off by a mean 0.29 eV (23% of their mean size), and by 56% in the changes between them, which missed our mark. The first figure is 25% in RPBE, 25% in BEEF-vdW and 30% in r²SCAN+rVV10. Those on a lattice site were off by 0.70 eV (50%) and 0.75 eV (79%), against measurements that we had marked beforehand as weak.", "In random samples, the differences between a case's states and tops moved by a mean 0.01 eV (1% of their mean size) and at most 0.10 eV, in 174 cases, with two more k-points each way in rev-vdW-DF2. Lone atoms' formation energies then moved by a mean 0.01 eV (1% of their mean size) and at most 0.14 eV, in 171 cases. The Bader charges' grid wasn't tested.", "Our DFT code, a second code with its own datasets, differed on the energies between states and tops by a mean 0.02 eV (1% of their mean size) and at most 0.14 eV, in 122 cases, and in r²SCAN+rVV10 by a mean 0.02 eV (1% of their mean size) and at most 0.15 eV, in 122 cases. It didn't repeat the formation energies.", "On lattice sites, a larger slab moved those differences in rev-vdW-DF2 by a mean 0.11 eV (13% of their mean size) and at most 0.53 eV, in 18 cases, and the formation energies by a mean 0.09 eV (5% of their mean size) and at most 0.59 eV, in 20 cases.", "Between the atoms, a larger slab moved those differences in rev-vdW-DF2 by a mean 0.08 eV (4% of their mean size) and at most 0.37 eV, in 9 cases, and the formation energies by a mean 0.05 eV (4% of their mean size) and at most 0.20 eV, in 9 cases.", "With three times the starts, on the same potential, 1 of 119 states and 1 of 15 tops were new or over 0.05 eV lower."], "sites": [{"site_under_the_outermost_atoms_Å": 0.0, "the_guest_lies": "beside or over the vacancy, rather than in it", "formation_energy_eV": {"rev-vdW-DF2": 2.92, "RPBE": 3.07, "BEEF-vdW": 2.73, "r²SCAN+rVV10": 3.01, "range": "0.34 eV, 12% of their mean size", "signs": "agree"}, "energy_over_that_at_4.5_Å_eV": {"rev-vdW-DF2": -1.83, "RPBE": -2.08, "BEEF-vdW": -2.04, "r²SCAN+rVV10": -2.01, "range": "0.25 eV, 13% of their mean size", "signs": "agree"}, "in_rev-vdW-DF2": {"move_off_the_site_Å": 1.72, "height_over_the_clean_face's_outermost_atoms_Å": 0.78, "nearest_neighbours_Å": {"Si": [1.65], "Ir": [2.07]}, "bader_charge_e": -1.18, "largest_move_of_a_film_atom_Å": 1.2, "it_and_its_neighbours_Å": "O 0.00 0.00 0.78; Si 0.22 -1.16 -0.37; Ir -1.08 0.87 -0.75"}}, {"site_under_the_outermost_atoms_Å": 1.5, "the_guest_lies": "beside or over the vacancy, rather than in it", "formation_energy_eV": {"rev-vdW-DF2": 3.47, "RPBE": 3.7, "BEEF-vdW": 3.37, "r²SCAN+rVV10": 3.65, "range": "0.33 eV, 9% of their mean size", "signs": "agree"}, "energy_over_that_at_4.5_Å_eV": {"rev-vdW-DF2": -1.28, "RPBE": -1.45, "BEEF-vdW": -1.4, "r²SCAN+rVV10": -1.37, "range": "0.17 eV, 12% of their mean size", "signs": "agree"}, "in_rev-vdW-DF2": {"move_off_the_site_Å": 2.25, "height_over_the_clean_face's_outermost_atoms_Å": 0.48, "nearest_neighbours_Å": {"Si": [1.72], "Ir": [2.17]}, "bader_charge_e": -1.17, "largest_move_of_a_film_atom_Å": 0.6, "it_and_its_neighbours_Å": "O 0.00 0.00 0.48; Si -1.53 -0.38 -0.21; Ir 1.59 1.10 -0.50"}}, {"site_under_the_outermost_atoms_Å": 2.7, "the_guest_lies": "beside or over the vacancy, rather than in it", "formation_energy_eV": {"rev-vdW-DF2": 5.01, "RPBE": 5.43, "BEEF-vdW": 5.04, "r²SCAN+rVV10": 5.3, "range": "0.42 eV, 8% of their mean size", "signs": "agree"}, "energy_over_that_at_4.5_Å_eV": {"rev-vdW-DF2": 0.26, "RPBE": 0.28, "BEEF-vdW": 0.27, "r²SCAN+rVV10": 0.27, "range": "0.02 eV, 7% of their mean size", "signs": "agree"}, "in_rev-vdW-DF2": {"move_off_the_site_Å": 0.98, "height_over_the_clean_face's_outermost_atoms_Å": -3.19, "nearest_neighbours_Å": {"Si": [1.76], "Ir": [2.16, 2.2]}, "bader_charge_e": -1.15, "largest_move_of_a_film_atom_Å": 0.51, "it_and_its_neighbours_Å": "O 0.00 0.00 -3.19; Si 0.71 1.02 -4.44; Ir -0.29 0.41 -1.08; Ir 1.79 -1.19 -3.70"}}, {"site_under_the_outermost_atoms_Å": 4.5, "the_guest_lies": "in the site", "formation_energy_eV": {"rev-vdW-DF2": 4.75, "RPBE": 5.15, "BEEF-vdW": 4.77, "r²SCAN+rVV10": 5.02, "range": "0.40 eV, 8% of their mean size", "signs": "agree"}, "in_rev-vdW-DF2": {"move_off_the_site_Å": 0.64, "height_over_the_clean_face's_outermost_atoms_Å": -4.48, "nearest_neighbours_Å": {"Ir": [2.04, 2.2, 2.21]}, "bader_charge_e": -0.8, "largest_move_of_a_film_atom_Å": 0.23, "it_and_its_neighbours_Å": "O 0.00 0.00 -4.48; Ir -0.47 1.82 -3.70; Ir 1.94 -0.14 -3.46; Ir 0.70 0.78 -6.43"}}], "doubts": ["Some of these results are doubtful; see the notes after them."], "notes_on_the_results": {"doubts": ["The state at 0.0 Å has a whole plane of the film shifted sideways by 0.3 Å, so its energy may depend on the slab's size.", "The state at 1.5 Å isn't the lowest that was found. A structure with the guest over 2.4 Å from the site lies 0.11 eV lower, in rev-vdW-DF2 on the structures' mesh, and such structures weren't sought for themselves."]}, "run_times": ["rev-vdW-DF2 single points on a crystal at several volumes in VASP, 2 runs (2 to 8 atoms): 395 to 931 s each on 16 vCPUs (AMD EPYC).", "RPBE single points on a crystal at several volumes in VASP, 2 runs (2 to 8 atoms): 23 to 225 s each on 16 vCPUs (AMD EPYC).", "BEEF-vdW single points on a crystal at several volumes in VASP, 2 runs (2 to 8 atoms): 395 to 875 s each on 16 vCPUs (AMD EPYC).", "r²SCAN+rVV10 single points on a crystal at several volumes in VASP, 2 runs (2 to 8 atoms): 367 to 589 s each on 16 vCPUs (AMD EPYC).", "a search with the learned potential PET-MAD, 5 runs (64 atoms): 72 to 114 s each on 16 vCPUs (AMD EPYC).", "rev-vdW-DF2 relaxation of a slab in VASP, with the learned potential PET-MAD choosing the steps, 10 runs (64 atoms): 896 to 1,801 s each on 16 vCPUs (AMD EPYC, Intel Xeon).", "rev-vdW-DF2 single point on a slab in VASP, with Bader's charges by critic2, 6 runs (64 atoms): 300 to 834 s each on 16 vCPUs (AMD EPYC, Intel Xeon).", "RPBE, BEEF-vdW and r²SCAN+rVV10 single points on a slab in VASP, 5 runs (64 atoms): 1,562 to 3,058 s each on 16 vCPUs (AMD EPYC, Intel Xeon).", "rev-vdW-DF2 test for spin in VASP, 5 runs (64 atoms): 1,203 to 2,128 s each on 16 vCPUs (AMD EPYC, Intel Xeon).", "rev-vdW-DF2 relaxation of a molecule, and its single points in four functionals, in VASP, 2 runs (2 to 3 atoms): 132 to 209 s each on 16 vCPUs (AMD EPYC)."]}